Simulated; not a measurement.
{"formula": "Cs3RbCr2O8", "space_group": "P-3m1", "property": "Bader charges", "method": {"name": "r²SCAN, with Bader's analysis of the density", "program": "our DFT code", "known_error": "In our tests on over 100 crystals, our DFT code's and VASP's mean charges of an element differed by 0.01 e in the median, and by about 0.3 e at most, in perchlorates, where our DFT code's match a calculation with all the electrons."}, "notes": ["Sites are numbered by element in the order of the structure's list, and are given only where an element's atoms differ by 0.05 e or more.", "A Bader charge is not an oxidation state: in a salt it's usually smaller, and in an alloy it also counts how the atoms share the space.", "Our own script averages the atoms' charges, and gives any maximum of the density on a bond between two like atoms of a non-metal or metalloid to those atoms.", "The remaining notes are on the crystal's structure and ground state.", "In a chromate or an alkali metal's vanadate, the gap in r²SCAN can be too wide, as four were by 15 to 23% in our tests."], "structure": {"cell": {"a": 6.377, "c": 8.373}, "sites": [["Cs", "1a", 0, 0, 0], ["Cs", "2d", "1/3", "2/3", 0.3257], ["Rb", "1b", 0, 0, 0.5], ["Cr", "2d", "1/3", "2/3", 0.7823], ["O", "2d", "1/3", "2/3", 0.9761], ["O", "6i", 0.1931, 0.8069, 0.7144]], "relaxed_in": "r²SCAN", "starting_structure": "a calculated one from the Alexandria database"}, "values": {"mean_charges_e": {"Cs": 0.9, "Rb": 0.88, "Cr": 2.17, "O": -0.99}, "charges_of_unlike_sites_e": {"O1": -0.92, "O2": -1.01}, "mean_basin_volumes_Å3": {"Cs": 35.9, "Rb": 24.1, "Cr": 7.2, "O": 18.6}}, "ground_state": {"method": "r²SCAN", "program": "our DFT code", "energy_above_hull_meV_per_atom": 16, "magnetic_order": "none"}, "run_times": {"this_property": ["Our DFT code, r²SCAN single point with Bader charges (14 atoms, 144 k-points): 21 s on 4 vCPUs (Intel Xeon)."]}}